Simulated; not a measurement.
{"formula": "Sc3Zr2Si3", "space_group": "P6_3/mcm", "property": "electric field gradients and quadrupole couplings", "method": {"name": "r²SCAN", "program": "dft", "known_error": "In our tests on 74 crystals, 83 quadrupole couplings of various elements lay typically 10% from the measured ones, and within 25% four times in five, though small ones can be far off."}, "notes": ["The gradients are for atoms at rest. Vzz is the tensor's principal value of largest size. A coupling is the size of eQVzz/h, for the isotope's tabulated quadrupole moment Q (Stone, IAEA, INDC(NDS)-0833, 2021)."], "caution": "Some of these results are doubtful; see the notes after them.", "structure": {"cell": {"a": 7.941, "c": 5.758}, "sites": [["Sc", "6g", 0.2445, 0, 0.25], ["Zr", "4d", "1/3", "2/3", 0], ["Si", "6g", 0.6055, 0, 0.25]], "relaxed_in": "r²SCAN", "starting_structure": "a calculated one, made by putting other elements into a structure from the Materials Project or the Crystallography Open Database and relaxing it with the learned potential PET-OMat"}, "values": {"sites": {"Sc": {"Vzz_1e21_V_per_m2": -2.52, "asymmetry": 0.7, "Vzz_axis": "at right angles to c (towards a neighbouring Si)", "isotope": "45Sc", "quadrupole_coupling_size_MHz": 13.4, "highest_NQR_line_MHz": 2.73}, "Zr": {"Vzz_1e21_V_per_m2": -2.21, "asymmetry": 0.0, "isotope": "91Zr", "quadrupole_coupling_size_MHz": 9.39, "highest_NQR_line_MHz": 2.82}, "Si": {"Vzz_1e21_V_per_m2": 3.18, "asymmetry": 0.62}}}, "ground_state": {"method": "r²SCAN", "program": "dft", "energy_above_hull_meV_per_atom": 50, "magnetic_order": "none"}, "notes_on_the_results": {"notes": ["At Zr and Si, a coarser mesh of k-points may change the gradient by up to a quarter, or by 0.04 × 10²¹ V/m² where it is small."]}, "run_times": {"this_property": ["r²SCAN single point with electric field gradients, 2 runs (16 atoms): 7 s (441 k-points) and 8 s (704 k-points) on 16 vCPUs (AMD EPYC)."]}}